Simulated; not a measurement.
{"formula": "Sr2NiH5", "space_group": "I4mm", "property": "electric field gradients and quadrupole couplings", "method": {"name": "r²SCAN", "program": "our DFT code", "known_error": "In our tests on 74 crystals, none a known magnet or with a U, 83 quadrupole couplings lay typically 10% from the measured ones, but small ones can be far off, and in four salts with nearly degenerate d orbitals Fe's Mössbauer splittings were mostly 1.6 to 3 times too large."}, "notes": ["The gradients are for atoms at rest. Vzz is the tensor's principal value of largest size. A coupling is the size of eQVzz/h, for the isotope's tabulated quadrupole moment Q (Stone, IAEA, INDC(NDS)-0833, 2021). A site's number counts its element's sites in the structure's order.", "The gradient at Ni is less sure than the known error says. In our repeats of gradients over 0.3 × 10²¹ V/m² that passed our other checks, our DFT code's and VASP's sizes differed by over a quarter at 17 of 48 sites of Ni and 12 of 44 of Ir, against 4% of all others.", "The gradients are those of the magnetic state, whose order, uneven filling of the orbitals or slight distortion can give a site a gradient or an asymmetry that the structure's symmetry forbids. Where it makes a site's atoms differ, the largest is given. An NQR line leaves out the hyperfine field of that order, which would split it.", "Our tests had no ²H.", "The remaining notes are on the crystal's structure and ground state.", "r²SCAN can choose the wrong magnetic order, or give one to a crystal that really has none."], "caution": "The crystal's structure or ground state is in some doubt; see the notes after the results.", "structure": {"cell": {"a": 5.283, "c": 7.389}, "sites": [["Sr", "4b", 0, 0.5, 0], ["Ni", "2a", 0, 0, 0.2359], ["H", "2a", 0, 0, 0.0153], ["H", "8c", 0.2172, 0.2172, 0.2591]], "relaxed_in": "r²SCAN", "starting_structure": "a calculated one, made by putting other elements into a structure from the Materials Project or the Crystallography Open Database and relaxing it with the learned potential PET-OMat"}, "values": {"sites": {"Sr": {"Vzz_1e21_V_per_m2": -3.21, "asymmetry": 0.26, "isotope": "87Sr", "quadrupole_coupling_size_MHz": 23.7, "highest_NQR_line_MHz": 3.93}, "Ni": {"Vzz_1e21_V_per_m2": -6.09, "asymmetry": 0.02, "isotope": "61Ni", "quadrupole_coupling_size_MHz": 23.8, "highest_NQR_line_MHz": 11.9}, "H1": {"Vzz_1e21_V_per_m2": 0.5, "asymmetry": 0.01, "Vzz_axis": "along c (towards a neighbouring Ni)", "isotope": "2H", "quadrupole_coupling_size_MHz": 0.034, "highest_NQR_line_MHz": 0.026}, "H2": {"Vzz_1e21_V_per_m2": 0.51, "asymmetry": 0.18, "Vzz_axis": "towards a neighbouring Ni", "isotope": "2H", "quadrupole_coupling_size_MHz": 0.035, "highest_NQR_line_MHz": 0.028}}}, "ground_state": {"method": "r²SCAN", "program": "our DFT code", "energy_above_hull_meV_per_atom": 18, "magnetic_order": "antiferromagnetic"}, "notes_on_the_results": {"notes": ["The remaining notes are on the crystal's structure and ground state.", "Calculated moments can open a gap as narrow as this crystal's in one that is really a metal, as r²SCAN's do in TaSe₂, though a real gap may also be wider."]}, "run_times": {"this_property": ["Our DFT code, r²SCAN single point with electric field gradients (16 atoms, 192 k-points, spin-polarised): 15 s on 16 vCPUs (Intel Xeon)."]}}